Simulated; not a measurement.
{"formula": "Ni6Pd2Pt", "space_group": "P4_2/mnm", "property": "orbital make-up of the electronic states", "method": {"name": "r²SCAN, with Löwdin's projections of the states", "program": "our DFT code", "known_error": "In our tests on 61 crystals, our DFT code and VASP agreed within 0.05 eV on a centre and 1 point on a share nine times in ten, but another choice of orbitals often changes a share by 10 to 60% of itself, and typically moves a centre by 0.1 eV, or by 0.3 for an early metal's d and 0.7 for a metal's p."}, "notes": ["Our DFT code projects the states on free atoms' orbitals, made orthogonal by Löwdin's method, and our own script averages over energy, so counts and shares are approximate.", "A shell's centre is the mean energy of the middle 80% of its filled states, over all its element's atoms, and its marks are the means around their 10% and 90% points. Its count includes its share of the bonds, so a formally empty shell has one too.", "Energies are from the Fermi level, and states are counted down to −12 eV. A shell may have gaps between its marks, so its centre is a mean and needn't be a level. Weight in a distant band can pull a mark far out, and the centre too.", "Densities of states are of both spins, and are converged to about 5%, except beside narrow peaks and in dips. Those at the Fermi level are averaged over about 0.1 eV, so beside a steep edge they take in its tail.", "The rest of the states lies in shells that aren't named, such as most elements' outer s, or in no orbital, as between the atoms. Most metals' empty p shells aren't projected on, so their neighbours' counts and shares take in part of that weight.", "These states are calculated without spin–orbit coupling, which would split Pt 5d.", "The remaining notes are on the crystal's structure and ground state.", "r²SCAN can give a metal moments that are too large, or that the real one lacks, and can choose the wrong order."], "structure": {"cell": {"a": 7.679, "c": 3.734}, "sites": [["Ni", "4f", 0.3347, 0.3347, 0], ["Ni", "8i", 0.0089, 0.3422, 0], ["Pd", "4g", 0.3218, 0.6782, 0], ["Pt", "2a", 0, 0, 0]], "relaxed_in": "r²SCAN", "starting_structure": "a calculated one from the Alexandria database"}, "values": {"filled_shells": {"Ni 3d": {"electrons_per_atom": 8.8, "centre_eV": -2.19, "lower_mark_eV": -4.3, "upper_mark_eV": -0.7}, "Pd 4d": {"electrons_per_atom": 9.3, "centre_eV": -3.53, "lower_mark_eV": -5.5, "upper_mark_eV": -1.1}, "Pt 5d": {"electrons_per_atom": 9.1, "centre_eV": -3.56, "lower_mark_eV": -5.7, "upper_mark_eV": -0.9}}, "states_at_the_fermi_level_per_eV_per_atom": 0.86, "mean_states_per_eV_per_atom_in_ranges_from_the_fermi_level": {"−1.5 to 0 eV": 1.71, "−0.3 to 0 eV": 0.93, "0 to 0.3 eV": 1.1, "0 to 1.5 eV": 0.64}, "shares_at_the_fermi_level_percent": {"Ni 3d": 73, "Pd 4d": 10, "Pt 5d": 6, "the rest": 11}, "states_at_the_fermi_level_per_eV_per_atom_of_its_element": {"Ni 3d": 0.94, "Pd 4d": 0.4, "Pt 5d": 0.49}}, "ground_state": {"method": "r²SCAN", "program": "our DFT code", "energy_above_hull_meV_per_atom": 45, "magnetic_order": "ferromagnetic"}, "notes_on_the_results": {"notes": ["Within 1.5 eV of the Fermi level the density of states, per eV and atom and averaged over about 0.1 eV, is highest (2.71) at −1.20 eV. Within 1.5 eV of the Fermi level it is lowest (0.27) at the upper end of that range."]}, "run_times": {"this_property": ["Our DFT code, r²SCAN single point with density of states (18 atoms, 250 k-points, 1,458-point k-mesh for the density of states, spin-polarised): 9.5 min on 16 vCPUs (Intel Xeon)."]}}